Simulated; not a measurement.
{"formula": "BaCoNiAs2", "space_group": "I-4m2", "property": "magnetic ground state among collinear orders", "method": {"name": "r²SCAN", "program": "dft", "known_error": "On metals of V to Ni other than oxides and halides in our tests, it told rightly whether a magnet has a net moment or is an antiferromagnet in 82 of 96, made strong magnets' net moments 14% too large on average, and gave moments to 13 of 22 that have no magnetic order. Its competing phases and elements may have used any of our builds. Put on one zero, their energies agreed within 0.13 meV per atom in nine of ten, but about one magnetic run in fifty ended in another state."}, "notes": ["The moments are spins alone, and a site's is that within a sphere whose radius is about 0.4 of its atom's shortest bond.", "Plain r²SCAN's moments in the antiferromagnetic metals that we tested were about right where the measured ones are large, but 1 to 2 μB too high where those are about 2 μB or less. Plain r²SCAN also gives moments, small or large, to many metals that have no magnetic order."], "caution": "Some of these results are doubtful; see the notes after them.", "structure": {"cell": {"a": 3.979, "c": 12.597}, "sites": [["Ba", "2a", 0, 0, 0], ["Co", "2c", 0, 0.5, 0.25], ["Ni", "2d", 0, 0.5, 0.75], ["As", "4e", 0, 0, 0.3488]], "relaxed_in": "r²SCAN", "starting_structure": "a calculated one from the Open Quantum Materials Database"}, "values": {"magnetic_order": "antiferromagnetic", "kind_of_order_is_decided_in_this_method": true, "net_moment_μB_per_formula_unit": 0.0, "site_moments_μB": {"Co": [1.58, -1.58]}, "list_of_orders": [{"order": "the ground state's order (spins opposed in all of the Co–Co pairs at 3.99 Å and half at 6.85 Å)", "energy_meV_per_magnetic_atom": -20}, {"order": "spins opposed in none of the Co–Co pairs at 3.99 Å and all at 6.85 Å", "energy_meV_per_magnetic_atom": -1.9}, {"order": "parallel spins", "energy_meV_per_magnetic_atom": 0}, {"order": "spins opposed in half of the Co–Co pairs at 3.99 Å and half at 6.85 Å", "energy_meV_per_magnetic_atom": 42}]}, "ground_state": {"method": "r²SCAN", "program": "dft", "energy_above_hull_meV_per_atom": 0}, "notes_on_the_results": {"notes": ["By their coarse meshes of k-points, the list's energies can be several meV off.", "Spins are opposed in all of the Co–Co pairs at 3.98 Å and in none at 5.63 Å. The spins form alternating (110) layers, 2.8 Å apart.", "This is the lowest state found from five collinear starts. The list's distances and energies, per Co, are from rougher runs with fewer k-points, on the structure relaxed from parallel spins. With the two compared states relaxed and with the full k-points, this state lies 22 meV per Co below parallel spins. The list leaves out the state without moments, which lies at +218."]}}